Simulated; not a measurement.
{"molecule": "Ni(PF3)", "what": "The cross section and rate for the ionisation of (trifluorophosphine)nickel by electrons, with its polarisability, in the gas", "formula": "F3NiP", "ligands": {"PF3": "trifluorophosphine"}, "about": "Each species is calculated as one molecule in vacuum, in its lowest form found. Molecules are chosen to fill series, and some have never been made.", "series": ["The ions of M(PF3), in the gas", "The ions of NiL (L neutral), in the gas", "The ions of Ni(CO)ₙ(PF3), in the gas", "The ions of Ni(PF3)ₙ, in the gas"], "method": {"structure": "The lowest form found of the neutral, a singlet, from starts that the learned potential OrbMol-v2 proposed. It was relaxed in ωB97X-D3(BJ), in PySCF.", "cross_section": "The binary-encounter-Bethe (BEB) model of Kim and Rudd (Phys. Rev. A 50, 3954), a formula with no fitted constant, on the binding and kinetic energies of Hartree–Fock orbitals from PySCF 2.15.1. Those are in def2-TZVP. The level with the largest share (96%) of the orbital that ωB97X-D3(BJ)'s ion lacks is moved to ωB97M-V's vertical ionisation energy, as is any that lies above that, and the others keep Hartree–Fock's energies, which are often too deep. The rates depend strongly on those levels, so they're rougher than the peak. It's the total over all the ions that a collision gives, but leaves out excitation followed by autoionisation. Orbitals of like energies are listed together. Atoms beyond Ne have that basis uncontracted, and SBKJC core potentials, after Huo and Kim (Chem. Phys. Lett. 319, 576). Ionisation from those cores is left out.", "on_G₀W₀'s_levels": "The same sum, on ωB97X-D3(BJ)'s orbitals in that basis, with their binding energies from PySCF's G₀W₀ (density-fitted, by analytic continuation), and with no level moved. Each estimates a band of the photoelectron spectrum, without spin–orbit coupling, though beyond about 20 eV a real band often breaks up into satellites. Levels that DFT puts deeper than 40 eV only keep DFT's energies, and are marked so. A level's make-up is Löwdin's, in the free atoms' orbitals.", "dipole_and_polarisability": "ωB97M-V without its VV10 term, in PySCF, with all electrons in x2c-TZVPPall and diffuse functions. The polarisability is the electronic part alone, from the dipole in small static fields."}, "checks_against_measurements": ["On 1 measured peak cross section of a transition metal's compound, BEB on Hartree–Fock's levels is off by 0.30 Å² (2.0%), but that is too few to judge. BEB on G₀W₀'s levels is off by 9.7%.", "The rates, and the cross sections away from the peak, aren't checked.", "On 23 measured first photoelectron bands of transition metals' compounds (mostly closed shells), G₀W₀ is off by a mean of 0.25 eV (2.6%) and at most 0.7 eV, which passes the limit of 5% that was set beforehand. Their deeper levels aren't checked.", "On 16 measured polarisabilities (of hydrides, halides, three metallocenes and OsO4), ωB97M-V is off by a mean of 0.31 Å³ (3.6%), which passes the limit of 6% that was set beforehand, as do its trends. It had no case like this one, so this counts as unchecked."], "doubts": ["Some of these results are doubtful; see the notes after them."], "vertical_ionisation_energy_eV": {"ωB97M-V": 7.67, "PBE0-D3(BJ)": 7.68, "r²SCAN-D4": 8.09, "B2GP-PLYP-D3(BJ)": 8.99, "CCSD(T)": 8.19}, "Hartree–Fock_orbitals_[binding_eV,kinetic_eV,electrons]": [[9.2, 160.0, 2, "moved to the ionisation energy"], [9.9, 191.5, 4], [10.6, 220.9, 4], [14.2, 80.3, 2], [17.6, 90.7, 2], [17.9, 88.6, 4], [19.2, 81.7, 4], [20.4, 68.9, 2], [21.0, 75.0, 4], [24.5, 63.1, 2], [43.9, 104.8, 4], [45.4, 92.8, 2], [83.1, 124.7, 6], [128.8, 65.8, 2], [716.2, 1013.4, 6]], "BEB_cross_section_Å²": {"8 eV": 0.0217, "10 eV": 0.17, "12 eV": 0.522, "15 eV": 1.09, "20 eV": 2.12, "30 eV": 4.54, "50 eV": 7.27, "70 eV": 8.49, "100 eV": 9.14, "200 eV": 8.66, "500 eV": 6.01, "1000 eV": 3.93}, "its_peak": {"eV": 120, "Å²": 9.22}, "BEB_rate_coefficient_for_Maxwellian_electrons_m³_per_s": {"kT = 2 eV": {"value": 2.7e-16, "with_the_methods'_highest_and_lowest_ionisation_energies": [1.7e-16, 2.7e-16]}, "kT = 3 eV": {"value": 1.7e-15, "with_the_methods'_highest_and_lowest_ionisation_energies": [1.3e-15, 1.7e-15]}, "kT = 5 eV": {"value": 9.2e-15, "with_the_methods'_highest_and_lowest_ionisation_energies": [8e-15, 9.2e-15]}, "kT = 10 eV": {"value": 4.8e-14, "with_the_methods'_highest_and_lowest_ionisation_energies": [4.5e-14, 4.8e-14]}}, "on_G₀W₀'s_levels": {"G₀W₀_levels_[binding_eV,kinetic_eV,electrons,make-up]": [[7.5, 222.7, 4, "99% Ni 3d"], [7.6, 168.7, 2, "71% Ni 3d, 20% Ni 4s"], [8.1, 195.5, 4, "88% Ni 3d"], [13.0, 77.2, 2, "38% F 2p"], [15.3, 92.9, 2, "100% F 2p"], [15.7, 89.4, 4, "97% F 2p"], [16.8, 81.8, 4, "98% F 2p"], [18.1, 63.6, 2, "73% F 2p"], [18.8, 75.8, 4, "83% F 2p"], [22.0, 62.9, 2, "57% F 2p, 25% P 3s"], [37.7, 105.5, 4, "89% F 2s"], [39.1, 90.3, 2, "75% F 2s"], [71.6, 124.7, 6, "100% Ni 3p", "DFT's"], [112.4, 65.7, 2, "99% Ni 3s", "DFT's"], [674.4, 1012.8, 6, "100% F 1s", "DFT's"]], "BEB_cross_section_Å²": {"8 eV": 0.0818, "10 eV": 0.64, "12 eV": 1.19, "15 eV": 1.98, "20 eV": 3.6, "30 eV": 6.59, "50 eV": 9.69, "70 eV": 11.0, "100 eV": 11.6, "200 eV": 10.7, "500 eV": 7.36, "1000 eV": 4.79}, "its_peak": {"eV": 111, "Å²": 11.6}, "BEB_rate_coefficient_for_Maxwellian_electrons_m³_per_s": {"kT = 2 eV": 6.5e-16, "kT = 3 eV": 3.4e-15, "kT = 5 eV": 1.6e-14, "kT = 10 eV": 7.2e-14}, "agreement": "Its first level, at 7.47 eV, is 3% below ωB97M-V's vertical ionisation energy without its spin–orbit shift. Its peak is 26% above that on Hartree–Fock's levels, and its rate at kT = 3 eV is 106% above theirs."}, "in_ωB97M-V": {"dipole_moment_D": 3.7, "mean_polarisability_Å³": 8.01}, "atoms_in_ωB97X-D3(BJ)_Å": "Ni 0.000 0.000 0.000; F -2.637 1.453 0.592; P -1.935 0.247 -0.139; F -2.917 -0.875 0.368; F -2.610 0.465 -1.545", "notes_on_the_results": {"doubts": ["ωB97M-V is 0.52 eV from CCSD(T) for the vertical ionisation energy, so the main value is unsure.", "CCSD(T) is unsure, since its triples move it by 0.81 eV for the vertical ionisation energy.", "The double hybrid lies 0.90 eV outside the other functionals' range for the vertical ionisation energy. Either side may be wrong, as where one determinant describes a species badly."]}, "run_times": ["ωB97X-D3(BJ) relaxations of a neutral species, with its vibrations, and its single points in four functionals and with spin–orbit coupling, and its ions at that structure, its Hartree–Fock orbitals and its dipole in small fields, in PySCF (5 atoms): 444 s on 4 vCPUs (AMD EPYC).", "ωB97X-D3(BJ) single points of a neutral and its cation, with the neutral's Hartree–Fock orbitals and G0W0 levels, in PySCF (5 atoms): 49 s on 4 vCPUs (AMD EPYC)."]}